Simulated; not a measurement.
{"formula": "Sr3CoNbO7", "space_group": "Aea2", "property": "magnetic ground state among collinear orders", "method": {"name": "r²SCAN+U (U = 2.3 eV on Co)", "program": "dft", "known_error": "On oxides and halides with a U in our tests, it told rightly whether a magnet has a net moment or is an antiferromagnet in 158 of 184, missed measured ordered moments by 0.3 μB on average, and gave an order to 10 of 11 that really have none. Its competing phases and elements may have used any of our builds. Put on one zero, their energies agreed within 0.13 meV per atom in nine of ten, but about one magnetic run in fifty ended in another state."}, "notes": ["The moments are spins alone, and a site's is that within a sphere whose radius is about 0.4 of its atom's shortest bond.", "A label such as O1 counts that element's sites, in the structure's order.", "In our tests on oxides, the gap in r²SCAN with a U missed measured ones by 0.5 eV on average, and was about as often too wide as too narrow."], "caution": "Some of these results are doubtful; see the notes after them.", "values": {"magnetic_order": "antiferromagnetic", "kind_of_order_is_decided_in_this_method": false, "net_moment_μB_per_formula_unit": 0.0, "site_moments_μB": {"Co": [2.85, -2.85], "O1": [0.14, -0.14], "O4": [0.11, -0.11]}, "list_of_orders": [{"order": "the ground state's order (spins opposed in all of the Co–Co pairs at 3.88 Å, none at 5.49 Å and none at 11.10 Å)", "energy_meV_per_magnetic_atom": -202}, {"order": "spins opposed in all of the Co–Co pairs at 3.88 Å, none at 5.49 Å and all at 11.10 Å", "energy_meV_per_magnetic_atom": -202}, {"order": "spins opposed in half of the Co–Co pairs at 3.88 Å, half at 5.49 Å and all at 11.10 Å", "energy_meV_per_magnetic_atom": -111}, {"order": "spins opposed in half of the Co–Co pairs at 3.88 Å, half at 5.49 Å and none at 11.10 Å", "energy_meV_per_magnetic_atom": -111}, {"order": "parallel spins", "energy_meV_per_magnetic_atom": 0}]}, "structure": {"cell": {"a": 5.495, "b": 5.494, "c": 21.449}, "sites": [["Sr", "4a", 0, 0, 0], ["Sr", "4a", 0, 0, 0.1644], ["Sr", "4a", 0, 0, 0.3742], ["Co", "4a", 0, 0, 0.5765], ["Nb", "4a", 0, 0, 0.7762], ["O", "4a", 0, 0, 0.4833], ["O", "4a", 0, 0, 0.6882], ["O", "4a", 0, 0, 0.8724], ["O", "8b", 0.2378, 0.2399, 0.5852], ["O", "8b", 0.1956, 0.1956, 0.2791]], "relaxed_in": "r²SCAN+U (U = 2.3 eV on Co)", "starting_structure": "a calculated one from the Alexandria database"}, "ground_state": {"method": "r²SCAN+U", "program": "dft", "energy_above_hull_meV_per_atom": 32}, "notes_on_the_results": {"notes": ["By their coarse meshes of k-points, the list's energies can be several meV off.", "The crystal's relaxation moved far from the starting structure.", "An estimate puts this formula's other structure higher. It rests on a stored DFT result in the DFT code's r²SCAN+U.", "Spins are opposed in all of the Co–Co pairs at 3.88 Å and in none at 5.49 Å. The spins form alternating (100) layers, 2.7 Å apart. The pairs that O bridges at over 140° are Co–O–Co at 3.88 Å (169°), all opposed.", "This is the lowest state found from nine collinear starts. The list's distances and energies, per Co, are from rougher runs with fewer k-points, on the structure relaxed from parallel spins. With the two compared states relaxed and with the full k-points, this state lies 204 meV per Co below parallel spins. The list leaves out further states, from −110 up. In the list, the state at 0 is a metal.", "The electrons with a U may settle in several states, and this is the lowest that a search found in this cell."]}}